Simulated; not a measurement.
{"series": "Loss of Br from TiBrZ3 as a radical, in the gas", "what_changes": "the ligand Z, which stays", "about": "These values are gathered from the members' own records, and the series may have further members that aren't given here. A pair of members is compared in the methods that have both. The methods disagree on it if two put it in opposite orders, each by more than any stated margin, and it's otherwise too close to tell if one is within that margin. Signs are counted likewise. A percentage is null where the mean size is within the margin. Agreement between methods doesn't show that they're right.", "quantities": [{"quantity": "the reaction's enthalpy at 298 K, in kJ/mol", "methods_and_checks": ["Single points, in Gaussian bases, on PBE0-D3(BJ) structures, with shared vibrational and spin–orbit terms. CCSD(T) is in a triple-zeta basis, with MP2's correction to quadruple zeta. A member may never have been made. The check that follows covers only the members that are marked as within it. On 30 measured transition metals' bond enthalpies (nearly all to F, Cl or methyl, and none of them to Zr or Hf), ωB97M-V is off by a mean of 18 kJ/mol (4.8%), and passes the marks that were set beforehand."], "members": [{"member": "TiCl3Br (Z = Cl)", "note": "It's within the check. ωB97M-V's reaction energy is 39 kJ/mol below CCSD(T)'s 330 (both electronic), so the main value is unsure.", "ωB97M-V": 274.0, "PBE0-D3(BJ)": 302.8, "r²SCAN-D4": 338.8, "ωB97M(2)": 316.0, "CCSD(T)": 312.7}, {"member": "TiBr4 (Z = Br)", "note": "It's within the check. ωB97M-V's reaction energy is 44 kJ/mol below CCSD(T)'s 334 (both electronic), so the main value is unsure.", "ωB97M-V": 271.9, "PBE0-D3(BJ)": 302.8, "r²SCAN-D4": 338.3, "ωB97M(2)": 322.6, "CCSD(T)": 316.0}, {"member": "TiBr(NMe2)3 (Z = NMe2, dimethylamido)", "note": "It's within the check. ωB97M-V's reaction energy is 38 kJ/mol below CCSD(T)'s 450 (both electronic), so the main value is unsure.", "ωB97M-V": 393.0, "PBE0-D3(BJ)": 409.2, "r²SCAN-D4": 432.4, "ωB97M(2)": 429.9, "CCSD(T)": 430.6}, {"member": "TiBr(OMe)3 (Z = OMe, methoxo)", "note": "It's within the check. ωB97M-V's reaction energy is 26 kJ/mol below CCSD(T)'s 375 (both electronic), so the main value is unsure.", "ωB97M-V": 331.0, "PBE0-D3(BJ)": 350.7, "r²SCAN-D4": 380.1, "ωB97M(2)": 359.5, "CCSD(T)": 356.9}], "agreement": {"margin": 4.0, "all methods": {"on_each_member's_sign": {"agree": 4, "disagree": 0}, "on_each_pair's_order": {"agree": 5, "disagree": 0, "too_close_to_tell": 1}}, "PBE0-D3(BJ) against ωB97M-V": {"on_each_member's_sign": {"agree": 4, "disagree": 0}, "on_each_pair's_order": {"agree": 5, "disagree": 0, "too_close_to_tell": 1}, "mean_difference": 23.9, "mean_absolute_difference_as_percent_of_the_mean_size": 7.5, "mean_absolute_difference_in_changes_between_members_as_percent_of_their_mean_size": 12.7}, "r²SCAN-D4 against ωB97M-V": {"on_each_member's_sign": {"agree": 4, "disagree": 0}, "on_each_pair's_order": {"agree": 5, "disagree": 0, "too_close_to_tell": 1}, "mean_difference": 54.9, "mean_absolute_difference_as_percent_of_the_mean_size": 17.3, "mean_absolute_difference_in_changes_between_members_as_percent_of_their_mean_size": 23.0}, "ωB97M(2) against ωB97M-V": {"on_each_member's_sign": {"agree": 4, "disagree": 0}, "on_each_pair's_order": {"agree": 5, "disagree": 0, "too_close_to_tell": 1}, "mean_difference": 39.5, "mean_absolute_difference_as_percent_of_the_mean_size": 12.4, "mean_absolute_difference_in_changes_between_members_as_percent_of_their_mean_size": 17.1}, "CCSD(T) against ωB97M-V": {"on_each_member's_sign": {"agree": 4, "disagree": 0}, "on_each_pair's_order": {"agree": 5, "disagree": 0, "too_close_to_tell": 1}, "mean_difference": 36.6, "mean_absolute_difference_as_percent_of_the_mean_size": 11.5, "mean_absolute_difference_in_changes_between_members_as_percent_of_their_mean_size": 13.3}}}, {"quantity": "the length of the bond that breaks, in Å", "methods_and_checks": ["Relaxed in PBE0-D3(BJ), in the DFT code. On 33 measured gas-phase bond lengths, PBE0-D3(BJ) is off by a mean of 0.009 Å (0.5%), and passes the marks that were set beforehand."], "members": [{"member": "TiCl3Br (Z = Cl)", "PBE0-D3(BJ)": 2.311}, {"member": "TiBr4 (Z = Br)", "PBE0-D3(BJ)": 2.311}, {"member": "TiBr(NMe2)3 (Z = NMe2, dimethylamido)", "PBE0-D3(BJ)": 2.431}, {"member": "TiBr(OMe)3 (Z = OMe, methoxo)", "PBE0-D3(BJ)": 2.396}]}]}